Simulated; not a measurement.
{"formula": "Ti2MoIr", "space_group": "Fm-3m", "property": "plasma frequency and Fermi velocity", "method": {"name": "r²SCAN", "program": "The DFT code and BoltzTraP2 26.3.1", "known_error": "In our tests on 28 metals, its plasma frequencies missed the measured ones by 13% in the median and were mostly too high, most of all in the magnets Fe and FeSn, at 1.7 and 2.6 times the measured."}, "notes": ["BoltzTraP2 interpolated the bands from 752 irreducible k-points. The sums over the Fermi surface are at 300 K, without spin–orbit coupling. The plasma frequency is Drude's, unscreened. All electrons are taken to have one mean free path λ, which isn't calculated. Correlations that make electrons heavier are left out."], "values": {"plasma_frequency_eV": 5.64, "rms_fermi_velocity_1e5_m_per_s": 4.16, "resistivity_times_mean_free_path_1e-16_ohm_m2": 7.75}, "structure": {"cell": {"a": 6.22}, "sites": [["Ti", "8c", 0.25, 0.25, 0.25], ["Mo", "4a", 0, 0, 0], ["Ir", "4b", 0.5, 0.5, 0.5]], "relaxed_in": "r²SCAN", "starting_structure": "a calculated one from the Materials Project"}, "ground_state": {"method": "r²SCAN", "program": "dft", "energy_above_hull_meV_per_atom": 0, "magnetic_order": "none"}, "notes_on_the_results": {"notes": ["On their own k-mesh, these sums have 1.06 states per eV and atom at the Fermi level."]}, "run_times": {"this_property": ["r²SCAN single point with band energies, 6 runs (4 atoms, 9×9×9 k-mesh): from 7 s (bands at 56 k-points) to 17 s (bands at 752 k-points) on 4 vCPUs, summing to 62 s.", "BoltzTraP2, band interpolation and Boltzmann transport, 4 runs (4 atoms, 3 bands): from 8 s (286 irreducible k-points) to 17 s (752 irreducible k-points) on 4 vCPUs (AMD EPYC), summing to 46 s.", "r²SCAN single point with band energies (4 atoms, 9×9×9 k-mesh, bands at 320 k-points): 9 s on 4 vCPUs (AMD EPYC).", "Together these used 7.8 vCPU-minutes."]}}